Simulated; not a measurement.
{"formula": "RbTlCr2O8", "space_group": "P-3", "property": "band gap", "method": {"name": "HSE06, without phonons or spin–orbit coupling, but for the values that name the coupling", "program": "dft", "known_error": "We have no test on chromates, and in our tests on 35 oxides of other early transition metals with wide gaps, HSE06 lay 1.0 eV above the measured edge of absorption on average."}, "notes": ["The chromate ion also absorbs light below this gap, by an excitation within the ion, so the gap is no edge of absorption.", "HSE06's band edges were sought on its k-mesh, at points where the ground state's bands lie at or near their edges, and where its own levels pointed to a narrower gap. So a place that symmetry doesn't fix is usually taken from those bands, and is only rough.", "The change that spin–orbit coupling makes to the gap is from HSE06 made self-consistent with it.", "Coordinates of k are in the reciprocal axes of the conventional cell."], "values": {"band_gap_eV": 3.46, "gap_type": "indirect", "valence_top_at": "A", "conduction_bottom_at": "near k = (0.65, −0.34, 0.31)", "least_direct_gap_eV": 3.59, "least_direct_gap_at": "near k = (0.64, −0.28, 0.33)", "band_gap_with_spin_orbit_eV": 3.46, "least_direct_gap_with_spin_orbit_eV": 3.58}, "structure": {"cell": {"a": 5.302, "c": 8.104}, "sites": [["Rb", "1a", 0, 0, 0], ["Tl", "1b", 0, 0, 0.5], ["Cr", "2d", "1/3", "2/3", 0.2651], ["O", "2d", "1/3", "2/3", 0.0679], ["O", "6g", 0.0581, 0.3524, 0.3291]], "relaxed_in": "r²SCAN", "starting_structure": "a calculated one from the Alexandria database"}, "ground_state": {"method": "r²SCAN", "program": "dft", "energy_above_hull_meV_per_atom": 1, "band_gap_eV": 2.43, "band_gap_with_spin_orbit_eV": 2.43, "magnetic_order": "none"}, "run_times": {"this_property": ["HSE06 single point with band energies, 2 runs (12 atoms): 13 s (48 k-points, bands at 4 k-points) and 16 s (32 k-points, bands at 2 k-points) on 16 vCPUs (Intel Xeon).", "HSE06+SOC single point with band energies (12 atoms, 32 k-points, bands at 2 k-points): 1.9 min on 16 vCPUs (Intel Xeon).", "Together these used 38 vCPU-minutes."]}}